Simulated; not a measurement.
{"formula": "HfRh3", "space_group": "Pm-3m", "property": "sound speeds, the Debye temperature, and rough estimates of the thermal conductivity", "method": {"name": "Christoffel's equation for sound, starting from the crystal as relaxed in optB86b-vdW", "program": "VASP 6.6.1", "run_in": "optB86b-vdW", "by_quantity": ["Debye temperature, longitudinal speed of sound, transverse speed of sound: optB86b-vdW, from the elastic constants"], "in_general": "The elastic constants, from strained cells in the ground state's own method, give the speeds and the Debye temperature. Cahill's model gives the conductivity of a glass, and Slack's formula a rough one for the crystal, with no scattering calculated and the anharmonicity guessed from Poisson's ratio. In our test on 51 measured crystals, with r²SCAN's elastic constants, Slack's was typically off by a factor of 2.6, either way. The ground state's own program gives the stresses. Our own scripts fit the elastic constants to them, and apply the published formulas."}, "structure": {"cell": {"a": 3.915}, "sites": [["Hf", "1a", 0, 0, 0], ["Rh", "3c", 0, 0.5, 0.5]], "relaxed_in": "optB86b-vdW", "starting_structure": "a measured one from the Crystallography Open Database"}, "values": {"longitudinal_sound_speed_of_a_polycrystal_in_km/s": 5.46, "shear_sound_speed_of_a_polycrystal_in_km/s": 3.02, "Debye_mean_of_the_sound_speeds_in_km/s": 3.34, "highest_sound_speed_in_any_direction_in_km/s": 5.79, "lowest_sound_speed_in_any_direction_in_km/s": 2.48, "acoustic_impedance_of_a_polycrystal_in_MRayl": 73.6, "Debye_temperature_from_the_elastic_constants_in_K": 403, "least_lattice_thermal_conductivity_at_300_K_by_Cahill's_model_in_W/(m_K)": 0.93, "lattice_thermal_conductivity_at_300_K_by_Slack's_formula_in_W/(m_K)": null}, "notes_on_the_results": {"notes": ["Sound, from the elastic constants by VASP's optB86b-vdW: in a polycrystal 5.46 km/s lengthwise and 3.02 in shear, from a bulk modulus of 238 GPa, a shear modulus of 123 GPa and a density of 13.48 g/cm³. Its acoustic impedance is 73.6 MRayl.", "The three waves' speeds in km/s are 5.08, 3.45 and 3.45 along a. Over all directions they range from 2.48 to 5.79.", "Debye temperature: 403 K, from a mean speed of 3.34 km/s, which is over the single crystal's directions and weights the slowest waves most.", "Cahill's model gives 0.93 W/(m K) at 300 K for the conductivity that its lattice would have as a glass, which is roughly the least that it could have.", "In optB86b-vdW it is a metal, whose electrons carry and scatter heat, so Slack's estimate is left out."]}, "run_times": {"this_calculation": ["The learned potential PET-OMat, finite-difference Hessian to precondition DFT's relaxation, 2 runs (4 atoms): 1 s each on 4 vCPUs (AMD EPYC).", "VASP, optB86b-vdW relaxation in a fixed cell for the elastic constants, 2 runs (4 atoms, 19×19×19 k-mesh, 1 step): 4.6 to 5.7 min each on 16 vCPUs (AMD EPYC).", "Together these used 2.8 vCPU-hours."]}}